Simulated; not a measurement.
{"formula": "Rb2RuO4", "space_group": "Pnma", "property": "band gap and magnetic moments under pressure", "method": {"name": "r²SCAN, from cells of slightly less and more volume with the shape and atoms relaxed, at 0 K", "program": "dft", "known_error": "In our tests of r²SCAN on nine mostly stiff crystals without moments, the gap's dE/d ln V was on average 1.0 eV from the measured one and its dE/dP 7 meV per GPa, though a soft crystal's error per GPa can be many times that, and those tests say nothing of a magnet's slopes."}, "notes": ["The remaining notes are on the crystal's structure and ground state.", "r²SCAN can choose the wrong magnetic order, or give one to a crystal that really has none."], "caution": "Some of these results are doubtful; see the notes after them.", "values": {"gap_slope_with_pressure_meV_per_GPa": -6.8, "gap_slope_with_log_volume_eV": 0.16, "least_direct_gap_slope_with_log_volume_eV": 0.14, "log_moment_slope_with_log_volume": 0.04, "hydrostatic_bulk_modulus_GPa": 24.2}, "structure": {"cell": {"a": 8.098, "b": 6.219, "c": 11.041}, "sites": [["Rb", "4c", 0.007, 0.25, 0.2045], ["Rb", "4c", 0.342, 0.25, 0.9203], ["Ru", "4c", 0.2811, 0.25, 0.5778], ["O", "4c", 0.1956, 0.25, 0.4291], ["O", "4c", 0.4984, 0.25, 0.5758], ["O", "8d", 0.2024, 0.0182, 0.6513]], "relaxed_in": "r²SCAN", "starting_structure": "a calculated one from the Materials Project"}, "ground_state": {"method": "r²SCAN", "program": "dft", "energy_above_hull_meV_per_atom": 0, "band_gap_eV": 1.37, "magnetic_order": "antiferromagnetic"}, "notes_on_the_results": {"notes": ["With 2% less and more volume (steps of 0.02 in ln V), and the shape and atoms relaxed, in the same magnetic order, the pressure changes by +0.51 and −0.46 GPa, which is a bulk modulus of 24.2 GPa. Each 1% of volume changes a by 0.22%, b by 0.45% and c by 0.34%.", "The r²SCAN gap changes by −3 meV when squeezed and by +3 meV when stretched, so dE/d ln V is 0.16 eV and dE/dP is −6.8 meV per GPa.", "The least direct gap changes by −3 meV when squeezed and by +3 meV when stretched, so its dE/d ln V is 0.14 eV and its dE/dP is −5.8 meV per GPa.", "The integral of the spin density's size, which is 0.31 μB per atom, changes by −0.08% when squeezed and by +0.07% when stretched, so d ln m/d ln V is 0.04.", "In this method a strain lowers the structure's energy, so it is mechanically unstable, and these results are for it with its symmetry kept.", "A slope of under 1 eV in the volume is within the method's error, so even its sign is unsure.", "The remaining notes are on the crystal's structure and ground state.", "Learned potentials relaxed some other structures of this formula and put them higher, and DFT didn't calculate them, so one may still be lower.", "Without a U, the gap in r²SCAN of a compound with moments on an open d shell can be several times too narrow.", "The ground state leaves out spin–orbit coupling, which is strong on Ru, and can change or remove the moments, and with them the order and any gap."]}, "run_times": {"this_property": ["r²SCAN relaxation in a fixed cell, 9 runs (56 atoms, 54 k-points, spin-polarised): from 83 s (2 steps) to 2.9 min (5 steps) on 16 vCPUs (AMD EPYC), summing to 20 min.", "r²SCAN single point with band energies, 3 runs (56 atoms, 54 k-points, bands at 25 k-points, spin-polarised): 66 s to 1.9 min each on 16 vCPUs (AMD EPYC), summing to 4.7 min.", "Together these used 6.6 vCPU-hours."]}}